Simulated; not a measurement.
{"formula": "Sr8AgZn2", "space_group": "Cm", "property": "relaxed structure and formation energy", "method": {"name": "r²SCAN", "program": "dft", "known_error": "On alloys and other crystals with few anions or none in our tests, it missed measured formation enthalpies by 0.05 eV per atom and volumes by 1.5% on average. Its competing phases and elements may have used any of our builds. Put on one zero, their energies agreed within 0.13 meV per atom in nine of ten, but about one magnetic run in fifty ended in another state."}, "notes": ["A learned potential took the relaxation's first steps, and DFT finished it. No distortion of lower symmetry was looked for, except any that an order of spins or orbitals brings, so the crystal may be unstable against one.", "The hull is built from a list of measured and predicted phases of these elements, in the same method. Most of those were relaxed by a learned potential and then loosely by DFT, which in a few left the potential's cell as it was.", "In our tests the cohesive energies of 22 transition metals missed by 0.4 eV per atom on average, and a compound carries its elements' errors in proportion.", "The states at the Fermi level are averaged over about 0.1 eV.", "A label such as Sr1 counts that element's sites, in the structure's order.", "The formation energy is relative to fcc Sr (ferromagnetic in r²SCAN, unlike the real metal; the moments lower that metal by about 8 meV per Sr atom), fcc Ag and hcp Zn.", "Our list of phases has no other structure of this formula, so none was compared.", "r²SCAN can give a metal moments that are too large, or that the real one lacks, and can choose the wrong order."], "caution": "Some of these results are doubtful; see the notes after them.", "values": {"formation_energy_eV_per_atom": -0.049, "energy_above_hull_meV_per_atom": 78, "cohesive_energy_eV_per_atom": 1.88, "band_gap_eV": 0.0, "states_at_fermi_level_per_eV_per_atom": 0.8, "unenhanced_sommerfeld_coefficient_mJ_per_K2_per_mol_of_atoms": 1.9, "density_g_per_cm3": 3.29, "volume_Å3_per_atom": 43.11, "magnetic_order": "ferromagnetic", "kind_of_order_is_decided_in_this_method": false, "net_moment_μB_per_formula_unit": 0.29, "dimensions_of_bonding": 3, "is_polar": true, "nearest_neighbours_Å": {"Sr–Zn": 3.23, "Sr–Ag": 3.32}, "neighbours": {"Sr1 and Sr2": "2 Zn at 3.38 to 3.45 Å, 1 Ag at 3.55 to 3.84 Å and 10 Sr at 4.12 to 4.48 Å", "Sr3": "1 Ag at 3.33 Å, 2 Zn at 3.82 and 4.00 Å and 8 Sr at 4.02 to 4.47 Å", "Sr4 and Sr5": "2 Zn at 3.23 to 3.31 Å, 1 Ag at 3.32 to 3.38 Å and 9 Sr at 3.76 to 4.45 Å", "Ag": "8 Sr at 3.32 to 3.84 Å", "Zn": "8 Sr at 3.23 to 4.00 Å"}, "energy_above_that_mixture_meV_per_atom": 78}, "structure": {"cell": {"a": 9.843, "b": 14.219, "c": 7.158, "beta": 108.8}, "sites": [["Sr", "2a", 0, 0, 0], ["Sr", "2a", 0.2801, 0, 0.6159], ["Sr", "4b", 0.1373, 0.295, 0.798], ["Sr", "4b", 0.3483, 0.3679, 0.4054], ["Sr", "4b", 0.4315, 0.1347, 0.1869], ["Ag", "2a", 0.6455, 0, 0.0251], ["Zn", "4b", 0.1448, 0.1844, 0.3147]], "relaxed_in": "r²SCAN", "before_relaxation": {"source": "a calculated one from the Alexandria database", "space_group": "Cm", "cell": {"a": 9.838, "b": 14.638, "c": 6.96, "beta": 109.27}, "sites": [["Sr", "2a", 0, 0, 0], ["Sr", "2a", 0.279, 0, 0.6226], ["Sr", "4b", 0.1373, 0.2891, 0.8051], ["Sr", "4b", 0.3483, 0.3688, 0.405], ["Sr", "4b", 0.4301, 0.1321, 0.1983], ["Ag", "2a", 0.6415, 0, 0.0118], ["Zn", "4b", 0.1419, 0.1885, 0.3123]]}}, "notes_on_the_results": {"notes": ["The magnetic order is undecided, since no order with opposed spins was tried."]}, "run_times": {"relaxation_and_ground_state": ["The learned potential PET-MAD, first guess at the structure, which DFT may not use (11 atoms): 9 s on 4 vCPUs (AMD EPYC).", "r²SCAN single point, 2 runs (11 atoms): 39 s (80 k-points, light settings) and 2.5 min (24 k-points, spin-polarised) on 4 vCPUs (Intel Xeon).", "r²SCAN single point, 2 runs (11 atoms, 80 k-points, spin-polarised, light settings): 69 to 84 s each on 16 vCPUs (Intel Xeon).", "r²SCAN relaxation, 4 runs (11 atoms): from 26 s (200 k-points, 2 steps) to 3.5 min (200 k-points, spin-polarised, 2 steps) on 16 vCPUs (Intel Xeon), summing to 8.1 min.", "r²SCAN single point with band energies (11 atoms, 200 k-points, bands at 159 k-points, spin-polarised): 4.5 min on 16 vCPUs (Intel Xeon).", "Together these used 4.3 vCPU-hours."]}}